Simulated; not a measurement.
{"formula": "CaMgAuAl", "space_group": "C2/m", "property": "Mössbauer parameters", "of": {"nucleus": "197Au"}, "method": {"name": "r²SCAN", "program": "dft", "known_error": "Those of linear gold(I) were 11 to 38% too small, and those of square-planar gold(III) up to 1.9 mm/s off, most of all where the measured one is near zero."}, "notes": ["Spin–orbit coupling is left out, which can move the gradients at and beside Au. In our tests it moved some heavy elements' by next to nothing, and Bi's in Bi₂Se₃ by over half.", "The line was fitted to shifts from −1.47 to +2.45 mm/s, so one outside that range may be further off."], "structure": {"cell": {"a": 10.405, "b": 4.431, "c": 7.636, "beta": 93.33}, "sites": [["Ca", "4i", 0.0639, 0, 0.2647], ["Mg", "4i", 0.3445, 0, 0.0589], ["Au", "4i", 0.2209, 0, 0.7254], ["Al", "4i", 0.3554, 0, 0.4444]], "relaxed_in": "r²SCAN", "starting_structure": "a calculated one from the Open Quantum Materials Database"}, "values": {"sites": {"Au": {"isomer_shift_mm_per_s": null, "quadrupole_splitting_mm_per_s": 1.62, "Vzz_1e21_V_per_m2": 14.3, "asymmetry": 0.65, "Vzz_axis": "at 63° to its shortest bond (to Al)"}}}, "ground_state": {"method": "r²SCAN", "program": "dft", "energy_above_hull_meV_per_atom": 22, "magnetic_order": "none"}, "notes_on_the_results": {"notes": ["The parameters are for atoms at rest. Velocities are for the γ ray of 77.3 keV. The splitting has the sign of eQVzz, for the ground level's tabulated quadrupole moment Q of +547 mb (Stone, IAEA, INDC(NDS)-0833, 2021).", "At Au the isomer shift comes out as +5.39 mm/s.", "By Löwdin's projections in the DFT code, Au's d orbitals hold 9.65 electrons, and dxy + dx²−y² − (dxz + dyz)/2 − dz² is −0.01, with z along the axis of Vzz. These counts move charge from anions to cations, so they compare only between sites with like neighbours, and to about 0.03 electron. A positive imbalance makes Vzz more positive, but uneven p orbitals, which aren't counted, often outweigh it.", "The isomer shift is against a source in Pt, from the density at the nucleus by a straight line that is fitted to the measured shifts of 12 sites. It misses those by nearly a fifth of their range, so the shift isn't given as a value."]}, "run_times": {"this_property": ["r²SCAN single point with electric field gradients (8 atoms, 2,304 k-points): 85 s on 16 vCPUs (Intel Xeon).", "r²SCAN single point with electric field gradients on a coarser k-mesh as a check (8 atoms, 1,080 k-points): 47 s on 4 vCPUs (Intel Xeon).", "r²SCAN single point (8 atoms, 576 k-points): 11 s on 16 vCPUs (AMD EPYC).", "Together these used 29 vCPU-minutes."]}}